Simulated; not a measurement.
{"formula": "NaBi2PaS6", "space_group": "R3", "property": "spin–orbit splittings at the band edges", "method": {"name": "r²SCAN with spin–orbit coupling", "program": "dft", "known_error": "In our tests on 11 semiconductors with no atom heavier than tellurium, r²SCAN's split-off energies were typically 5% under the measured ones (in Carrier and Wei, arXiv:cond-mat/0403409), while its gaps are usually too narrow, and its spin splittings have had only one test against measurement (Sakano et al., arXiv:1205.3005)."}, "notes": ["The bands, and so the gap, were made self-consistent with spin–orbit coupling, with no atom moved.", "Coordinates of k are in the reciprocal axes of the conventional cell.", "The remaining notes are on the crystal's structure and ground state.", "Few compounds of Pa have been made, so a missing competing phase is likelier than usual.", "Without spin–orbit coupling, the gap in r²SCAN+rVV10 of a compound of Pb, Bi or Po can be far wider than the real one, as it is in PbTe and Bi₂Te₃.", "With spin–orbit coupling a gap in r²SCAN+rVV10 is usually too narrow, so it needn't be nearer the real one than the gap without."], "values": {"r²SCAN_gap_without_the_coupling_eV": 1.76, "r²SCAN_gap_with_the_coupling_eV": 1.22, "valence_top_at": "near k = (0.01, 0.01, 0)", "conduction_bottom_at": "near k = (0.11, 0.03, 0.08)", "valence_spin_splitting_meV": 13, "valence_spin_splitting_coefficient_α_eV_Å": 0.26, "conduction_spin_splitting_meV": 270, "conduction_spin_splitting_coefficient_α_eV_Å": 1.3}, "structure": {"cell": {"a": 6.997, "c": 18.564}, "sites": [["Na", "3a", 0, 0, 0], ["Bi", "3a", 0, 0, 0.2009], ["Bi", "3a", 0, 0, 0.707], ["Pa", "3a", 0, 0, 0.5097], ["S", "9b", 0.0067, 0.3671, 0.7707], ["S", "9b", 0.0417, 0.6683, 0.2683]], "relaxed_in": "r²SCAN+rVV10", "starting_structure": "a calculated one from the Alexandria database"}, "ground_state": {"method": "r²SCAN+rVV10", "program": "dft", "energy_above_hull_meV_per_atom": 41, "magnetic_order": "none"}, "notes_on_the_results": {"notes": ["Without the coupling, neither edge is a threefold level that lies clear of the other bands, so no split-off energy is given.", "Spins at the valence edge: the band's two branches lie 13 meV apart. The edge lies 0.025 Å⁻¹ from Γ, where time reversal makes them meet, and 2.7 meV higher than the band there. Near Γ they part by 2αk, with a linear coefficient α of 0.26 eV Å across [0 0 1] and 0.13 along it. The spins circle round the point at right angles to k, in Rashba's pattern. Their component along any one axis makes up at most 45% of their squared length, with each direction of k weighted by its splitting squared. Rashba's pattern makes up 89% of the spins' squared length, with the same weights.", "Spins at the conduction edge: the band's two branches lie 271 meV apart. The edge lies 0.135 Å⁻¹ from Γ, where time reversal makes them meet, and 98 meV lower than the band there. Near Γ they part by 2αk, with a linear coefficient α of 1.34 eV Å along [0 0 1] and 1.26 across it. The spins keep mostly to one axis, along [0 0 1]. Their component along it makes up 91% of their squared length, with each direction of k weighted by its splitting squared. But the spin–orbit field that splits the branches keeps less to one axis than the spins do, since they follow it more fully along some axes than along others. The field's share, which is the largest α² over the sum of α² along α's three principal axes, is 36%, and counts as the overall share. Rashba's pattern makes up 7% of the spins' squared length, with the same weights."]}, "run_times": {"this_property": ["r²SCAN single point, 2 runs (10 atoms): 11 s (50 k-points) and 12 s (162 k-points) on 4 vCPUs.", "r²SCAN single point with band energies, 2 runs (10 atoms, 50 k-points): 11 s (bands at 18 k-points) and 13 s (bands at 41 k-points) on 4 vCPUs (AMD EPYC).", "r²SCAN+SOC single point with band energies (10 atoms, 50 k-points, with a search for the band edges over many further k-points): 13 s on 16 vCPUs (AMD EPYC).", "Together these used 6.6 vCPU-minutes."]}}